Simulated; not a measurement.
{"formula": "MgF2", "space_group": "P4_2/mnm", "property": "the elastic constants, and the bulk, shear and Young's moduli", "method": {"name": "small strains, starting from the crystal as relaxed in MS2", "program": "VASP 6.6.1", "run_in": "MS2", "as_run": ["VASP strained the relaxed crystal, in MS2."], "in_general": "The cell is strained slightly along each independent direction, its atoms are relaxed, and the elastic constants are read from the stresses, in the ground state's own method and magnetic order. The moduli are Hill's means for a dense polycrystal at 0 K. They say how a perfect crystal gives at first, and nothing of when it yields or breaks. Our DFT code, VASP or ABINIT gives the forces and stresses, and our own scripts fit the constants to them. Outside our DFT code they also relax the atoms, and they correct VASP's stress for its cutoff."}, "notes": ["VASP strained the relaxed crystal, in MS2."], "values": {"bulk_modulus_in_GPa": 104, "shear_modulus_in_GPa": 54, "Young's_modulus_in_GPa": 138}, "structure": {"cell": {"a": 4.619, "c": 3.045}, "sites": [["Mg", "2a", 0, 0, 0], ["F", "4f", 0.3032, 0.3032, 0]], "relaxed_in": "MS2", "starting_structure": "a measured one from the Crystallography Open Database"}, "notes_on_the_results": {"notes": ["Elastic constants in GPa (atoms relaxed under strains of about 1%, x along a and y in the plane of a and b): C₁₁ = 141, C₁₂ = 94.2, C₁₃ = 66.1, C₃₃ = 207, C₄₄ = 55.9, C₆₆ = 99.7.", "A polycrystal, by Hill's mean: bulk modulus 104 GPa, shear modulus 53.9 GPa, Young's modulus 138 GPa, Poisson's ratio 0.28."]}, "run_times": {"this_calculation": ["The learned potential PET-OMat, finite-difference Hessian to precondition DFT's relaxation, 4 runs (6 atoms): 12 to 13 s each on 4 vCPUs (AMD EPYC), summing to 50 s.", "VASP, MS2 relaxation in a fixed cell for the elastic constants, 2 runs (6 atoms, 300 k-points, 4 steps): 94 s to 1.8 min each on 16 vCPUs (AMD EPYC).", "VASP, MS2 relaxation in a fixed cell for the elastic constants, 2 runs (6 atoms, 300 k-points, 2 steps): 62 to 68 s each on 4 vCPUs (Intel Xeon).", "Together these used 65 vCPU-minutes."]}}